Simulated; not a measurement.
{"formula": "Ti4VPd", "space_group": "C2/m", "property": "Bader charges", "method": {"name": "r²SCAN, with Bader's analysis of the density", "program": "our DFT code", "known_error": "In our tests on over 100 crystals, our DFT code's and VASP's mean charges of an element differed by 0.01 e in the median, and by about 0.3 e at most, in perchlorates, where our DFT code's match a calculation with all the electrons."}, "notes": ["Sites are numbered by element in the order of the structure's list, and are given only where an element's atoms differ by 0.05 e or more.", "A Bader charge is not an oxidation state: in a salt it's usually smaller, and in an alloy it also counts how the atoms share the space.", "Our own script averages the atoms' charges, and gives any maximum of the density on a bond between two like atoms of a non-metal or metalloid to those atoms.", "Electrons between the atoms, as in an electride, count as an atom's unless the density has a maximum there.", "The remaining notes are on the crystal's structure and ground state.", "r²SCAN can give a metal moments that are too large, or that the real one lacks, and can choose the wrong order."], "values": {"mean_charges_e": {"Ti": 0.56, "V": -0.49, "Pd": -1.75}, "charges_of_unlike_sites_e": {"Ti1": 0.48, "Ti2": 0.64}, "mean_basin_volumes_Å3": {"Ti": 14.0, "V": 17.8, "Pd": 23.1}}, "structure": {"cell": {"a": 10.392, "b": 3.142, "c": 6.213, "beta": 107.44}, "sites": [["Ti", "4i", 0.335, 0, 0.1657], ["Ti", "4i", 0.3367, 0, 0.6699], ["V", "2a", 0, 0, 0], ["Pd", "2c", 0, 0, 0.5]], "relaxed_in": "r²SCAN", "starting_structure": "a calculated one from the Alexandria database"}, "ground_state": {"method": "r²SCAN", "program": "our DFT code", "energy_above_hull_meV_per_atom": 0, "magnetic_order": "antiferromagnetic"}, "run_times": {"this_property": ["Our DFT code, r²SCAN single point with Bader charges (12 atoms, 640 k-points, spin-polarised): 1.8 min on 16 vCPUs (AMD EPYC)."]}}